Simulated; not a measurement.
{"subject": "A step of wet etching: the Sn–N bond of Sn(OH)₃–NHSn(OH)₃, attacked in water by HCl, with 3 further water molecules", "context": "The cluster is a free molecule that stands for one site of the oxidised surface of a nitride of Sn, with no lattice to hold it. A metal starts with at most four neighbours here, fewer than it has in many solids, and so may react far more easily than its film. Its levels include its uptake of water, which is taken to be fast, so they aren't like for like with a nonmetal's. It can take up only the case's own few waters, which it shares with any second metal, so it may still have too few. The etchant is met in hydrochloric acid and the SC-2 clean. Clusters and etchants are crossed systematically, so this needn't be a workable etch, and one step's rate isn't a film's etch rate.", "cluster_smiles": "[OH][Sn]([OH])([OH])[NH:2][Sn:1]([OH])([OH])[OH]", "etchant_smiles": "[ClH:3]", "numbered_atoms": "1 is the centre, 2 leaves it, and 3 or an atom like it attacks. Protons on N, O, S and halogens are free to move, so the names are of the starting forms.", "total_charge": 0, "method": {"search": "A learned potential (OrbMol-v2), with a correction for the solvent that we fitted to DFT, searched at random for the complexes, intermediates and saddles, with protons passing directly or by way of the other molecules. It kept only paths on which the named etchant breaks the named bond, though a water may bind the centre too, and which leave the cluster's other bonds whole. So an attack by another of the molecules, on another bond or on a capping group may be faster. It also left out structures with a further bridge to a metal, which can be much lower. Most of that search ran on a quicker network that we taught to copy the potential, which then refined the lowest. A second search tried more of the waters on each metal, and other ways of sharing them and their protons, at the minima and saddles of the likelier paths, and a third did so again at those that then seemed to decide the barrier. DFT converged those that seemed clearly lower, and ωB97M-V chose among them. B3LYP-D4 binds each of a metal's ligands about 10 kJ/mol more weakly than ωB97M-V. That, and its liking for H₃O⁺, were then allowed for in choosing those forms, the paths and the side wells. All structures are closed shells, so no path by way of radicals, or of the solid's own electrons and holes, was searched.", "structures_and_vibrations": "B3LYP-D4 in PySCF, in a C-PCM continuum of water with SMD's radii (but at least 2 Å for metals), then converged the lowest candidates, followed each saddle downhill to both its ends by relaxations in short steps, and gave the vibrations, by differences of its forces. Its basis is def2-SVP on H to F, and def2-TZVP on heavier atoms without the main groups' f functions, with diffuse functions on N, chalcogens and halogens. Every structure, vibration and energy here is from DFT or beyond. ", "energies": "Final energies are single points by PySCF, in the def2-TZVPD basis with density fitting, in SMD's continuum of water at 25 °C, with SMD18's radii for Br and I and at least 2 Å for each metal. Elements past Kr have def2's scalar-relativistic core potentials, and there is no other relativity, no spin–orbit coupling and no counterpoise correction. The second continuum is C-PCM, with 1.2 times the van der Waals radii (1.32 Å for H, and at least 2.4 Å for metals) and no surface tensions. The values in a vacuum are on the same structures. There most ions with two or more negative charges don't bind their last electrons, which only the basis holds in. CCSD(T) is a composite estimate of its basis limit in a vacuum, with ωB97M-V's solvation energy added: Hartree–Fock in quadruple zeta, MP2's correlation extrapolated from triple and quadruple zeta (both by PySCF), and Psi4's DLPNO-CCSD(T) less its local MP2 in triple zeta, with its normal cut-offs, but for a tight one on pairs and looser ones on triples. The bases are jun-cc-pV(n+d)Z for H, B to F and Al to Cl, cc-pwCVnZ for the d block, and aug-cc-pwCVnZ less its highest diffuse shell for the heavier p block, with core potentials from Cu on. The d block's outer cores and the heavier p block's d shells are correlated, and other cores are frozen. On 14 small reactions of ours, the local approximation was 0.014 eV (0.6% of their mean size) from canonical CCSD(T) on average, and at most 0.04 eV (3%), and bound every complex a little too weakly.", "charges_and_bond_orders": "Charges, Wiberg's bond orders (both in intrinsic atomic orbitals) and frontier levels are ωB97M-V's in SMD. Atoms are numbered by their lines in that point's own structure, and angles are in degrees.", "free_energies": "A free energy adds to each method's energy the zero-point and thermal terms of a rigid rotor and harmonic oscillator, with Grimme's free-rotor entropy for soft modes, at 1 mol/L. Each state is the lowest arrangement that was found for it, with no symmetry number or entropy of conformers, so values are for one bond. Changes of conformer and of hydrogen bonds, the moves of protons away from an intermediate's centre or within the reactants' and products' complexes, and a metal's uptake of water are all taken to be fast.", "barriers_and_rates": "The barrier is the largest rise in free energy along the path, from the separate reactants, their complex, or any intermediate that is reached before that rise's top. B3LYP-D4, with estimated thermal terms, judges which minima off the path are so reached. But where such a minimum seemed deep enough to raise the barrier, and its way in lay within about 30 kJ/mol of that top, ωB97M-V at 25 °C settles it for all methods. Every method's barrier is along the path that is lowest by ωB97M-V, which needn't be its own lowest. Rates are Eyring's, with no tunnelling or recrossing. The continuum is that of pure water at 25 °C at every temperature, which is a rough stand-in for a hot or concentrated bath, and its own entropy is counted in the energy. Bringing molecules together costs a gas's entropy here, so a barrier from the separate reactants probably grows too fast with temperature, by roughly 15 kJ/mol in 100 K, and these rates give no reliable activation energy."}, "known_errors": "These calculations missed their check against measurements, in every method. On 31 measured rates of molecules in water, ωB97M-V's barriers are 13 kJ/mol (17%) off on average, which is over a hundredfold in rate. It orders 49 of 53 clearly different pairs of molecules' rates rightly, but its differences are about as far off as the measured ones are large. Against 19 etch rates of Si, Ge and their compounds, each taken as one site's barrier, it's 27 kJ/mol (30%) off, and orders only 16 of 21 clear pairs rightly, so it doesn't predict selectivities. Its 22 activation energies are 30 kJ/mol (51%) too low on average. No molecule tested an oxidation, fluoride's attack on Si, or any bond of Si or Ge but Si–O, and nothing tested HfO₂, ZrO₂, a low-k film or any III–V compound but AlN. For metals, ωB97M-V's barriers are 15 kJ/mol (29%) too low on average for eight exchanges on dissolved Al and Ga. Against nine etch rates of metals' oxides they are 44 (54%) too low, and order only 8 of 14 clear pairs rightly. In our own tests, three new searches in place of the one, with an earlier and less thorough way of following them up, moved 102 barriers by 4 kJ/mol (6%) on average, 13 of them by over 10, and by at most 26. Converging and vibrating the structures again in a triple-zeta basis on every atom moved 21 smaller cases' barriers by 1.2 kJ/mol (1.4%) on average, and by at most 4. The forces leave out the grid's response. Adding it, on a finer grid, moved 34 structures' free energies by 0.3 kJ/mol on average (0.4% of a typical barrier), and by at most 3.", "separate_reactants": {"about": "The zero of every level is the cluster alone at 1 mol/L, and the etchant together with its waters at 1 mol/L, each in the continuum. That leaves out the coming together of Cl⁻ and H₃O⁺ from a dilute bath, whose free energy is +22 kJ/mol by ωB97M-V at 1 mol/L, from three waters round each. Its metal has taken up no more water there, so the other levels include any that it then binds.", "cluster": {"centre": "Sn6", "centre's_charge": 1.98, "centre's_neighbours": [{"atoms": "Sn6–N5", "group": "NH(Sn), which leaves", "length_ang": 2.005, "bond_order": 0.8, "charge": -1.17, "hydrogen_bonds_accepted": 0}, {"atoms": "Sn6–O7", "group": "OH", "length_ang": 1.989, "bond_order": 0.69, "charge": -0.92, "hydrogen_bonds_accepted": 0, "angle_from_the_leaving_atom": 116}, {"atoms": "Sn6–O8", "group": "OH", "length_ang": 2.0, "bond_order": 0.65, "charge": -0.9, "hydrogen_bonds_accepted": 1, "angle_from_the_leaving_atom": 101}, {"atoms": "Sn6–O9", "group": "OH", "length_ang": 1.986, "bond_order": 0.69, "charge": -0.93, "hydrogen_bonds_accepted": 0, "angle_from_the_leaving_atom": 115}], "highest_filled_eV": -10.188, "lowest_empty_eV": -0.367, "imaginary_modes_counted_as_real_per_cm": ["10i"]}, "etchant_with_its_waters": {"molecules": "Cl⁻ + H₃O⁺ + 2 H₂O", "highest_filled_eV": -9.665}}, "mechanism": "binding first: the metal takes a new group, beside its waters or in place of one, and the bond breaks afterwards", "lowest_path_found": [{"point": "the reactants' complex", "molecules": "Sn₂H₁₄NO₉⁺ + Cl⁻", "free_energy_at_25_C_kJ_per_mol": {"ωB97M-V": -111.4, "PBE0-D3(BJ)": -97.6, "r²SCAN-D4": -120.1, "LC-ωPBE-D3(BJ)": -106.4, "ωB97M-V in C-PCM": -115.8}, "energy_without_thermal_terms_by_ωB97M-V_kJ_per_mol": -199.7, "centre": "Sn6", "centre's_charge": 1.94, "centre's_neighbours": [{"atoms": "Sn6–N5", "group": "NH₂(Sn), which leaves", "length_ang": 2.2, "bond_order": 0.46, "charge": -0.95, "hydrogen_bonds_accepted": 0}, {"atoms": "Sn6–O7", "group": "OH", "length_ang": 2.049, "bond_order": 0.54, "charge": -0.89, "hydrogen_bonds_accepted": 1, "angle_from_the_leaving_atom": 88}, {"atoms": "Sn6–O8", "group": "OH", "length_ang": 2.013, "bond_order": 0.64, "charge": -0.94, "hydrogen_bonds_accepted": 0, "angle_from_the_leaving_atom": 171}, {"atoms": "Sn6–O9", "group": "OH", "length_ang": 2.016, "bond_order": 0.62, "charge": -0.96, "hydrogen_bonds_accepted": 0, "angle_from_the_leaving_atom": 88}, {"atoms": "Sn6–O12", "group": "OH₂", "length_ang": 2.23, "bond_order": 0.33, "charge": -0.72, "hydrogen_bonds_accepted": 0, "angle_from_the_leaving_atom": 88}, {"atoms": "Sn6–O13", "group": "OH₂", "length_ang": 2.263, "bond_order": 0.3, "charge": -0.71, "hydrogen_bonds_accepted": 0, "angle_from_the_leaving_atom": 82}]}, {"point": "saddle 1", "what": "Between the two ends of its descents, Sn6–Cl10 forms.", "unstable_mode_per_cm": "62i", "that_mode_mostly_changes": ["Sn6–Cl10"], "free_energy_at_25_C_kJ_per_mol": {"ωB97M-V": -93.6, "PBE0-D3(BJ)": -76.2, "r²SCAN-D4": -101.2, "LC-ωPBE-D3(BJ)": -85.6, "ωB97M-V in C-PCM": -105.3}, "energy_without_thermal_terms_by_ωB97M-V_kJ_per_mol": -175.8, "centre": "Sn6", "centre's_charge": 1.92, "centre's_neighbours": [{"atoms": "Sn6–N5", "group": "NH₂(Sn), which leaves", "length_ang": 2.139, "bond_order": 0.54, "charge": -0.96, "hydrogen_bonds_accepted": 0}, {"atoms": "Sn6–O7", "group": "OH", "length_ang": 2.021, "bond_order": 0.6, "charge": -0.87, "hydrogen_bonds_accepted": 1, "angle_from_the_leaving_atom": 101}, {"atoms": "Sn6–O8", "group": "OH₂", "length_ang": 2.229, "bond_order": 0.33, "charge": -0.74, "hydrogen_bonds_accepted": 0, "angle_from_the_leaving_atom": 85}, {"atoms": "Sn6–O9", "group": "OH", "length_ang": 1.995, "bond_order": 0.69, "charge": -0.92, "hydrogen_bonds_accepted": 0, "angle_from_the_leaving_atom": 114}, {"atoms": "Sn6–Cl10", "group": "Cl", "length_ang": 3.35, "bond_order": 0.12, "charge": -0.79, "hydrogen_bonds_accepted": 2, "angle_from_the_leaving_atom": 142}, {"atoms": "Sn6–O13", "group": "OH", "length_ang": 2.019, "bond_order": 0.63, "charge": -0.95, "hydrogen_bonds_accepted": 0, "angle_from_the_leaving_atom": 98}]}, {"point": "intermediate 1", "what": "an intermediate with the bond whole, and a new group other than water on the metal", "molecules": "Sn₂H₁₄NO₉Cl", "free_energy_at_25_C_kJ_per_mol": {"ωB97M-V": -150.3, "PBE0-D3(BJ)": -131.8, "r²SCAN-D4": -159.6, "LC-ωPBE-D3(BJ)": -145.6, "ωB97M-V in C-PCM": -159.5}, "energy_without_thermal_terms_by_ωB97M-V_kJ_per_mol": -226.5, "centre": "Sn6", "centre's_charge": 1.81, "centre's_neighbours": [{"atoms": "Sn6–N5", "group": "NH₂(Sn), which leaves", "length_ang": 2.167, "bond_order": 0.52, "charge": -0.94, "hydrogen_bonds_accepted": 0}, {"atoms": "Sn6–O3", "group": "OH₂", "length_ang": 2.192, "bond_order": 0.34, "charge": -0.74, "hydrogen_bonds_accepted": 0, "angle_from_the_leaving_atom": 90}, {"atoms": "Sn6–O7", "group": "OH", "length_ang": 2.027, "bond_order": 0.61, "charge": -0.95, "hydrogen_bonds_accepted": 0, "angle_from_the_leaving_atom": 170}, {"atoms": "Sn6–O8", "group": "OH₂", "length_ang": 2.205, "bond_order": 0.34, "charge": -0.74, "hydrogen_bonds_accepted": 0, "angle_from_the_leaving_atom": 85}, {"atoms": "Sn6–O9", "group": "OH", "length_ang": 2.034, "bond_order": 0.59, "charge": -0.96, "hydrogen_bonds_accepted": 0, "angle_from_the_leaving_atom": 89}, {"atoms": "Sn6–Cl10", "group": "Cl", "length_ang": 2.464, "bond_order": 0.62, "charge": -0.54, "hydrogen_bonds_accepted": 0, "angle_from_the_leaving_atom": 91}], "imaginary_modes_counted_as_real_per_cm": ["24i"]}, {"point": "saddle 2", "what": "Between the two ends of its descents, Sn6–N5 breaks.", "unstable_mode_per_cm": "140i", "that_mode_mostly_changes": ["N5–Sn6"], "free_energy_at_25_C_kJ_per_mol": {"ωB97M-V": -79.4, "PBE0-D3(BJ)": -67.3, "r²SCAN-D4": -85.6, "LC-ωPBE-D3(BJ)": -72.7, "ωB97M-V in C-PCM": -87.4}, "energy_without_thermal_terms_by_ωB97M-V_kJ_per_mol": -163.9, "centre": "Sn6", "centre's_charge": 1.84, "centre's_neighbours": [{"atoms": "Sn6–N5", "group": "NH₂(Sn), which leaves", "length_ang": 3.17, "bond_order": 0.07, "charge": -0.99, "hydrogen_bonds_accepted": 1}, {"atoms": "Sn6–O7", "group": "OH", "length_ang": 2.02, "bond_order": 0.6, "charge": -0.87, "hydrogen_bonds_accepted": 1, "angle_from_the_leaving_atom": 73}, {"atoms": "Sn6–O8", "group": "OH", "length_ang": 1.993, "bond_order": 0.68, "charge": -0.93, "hydrogen_bonds_accepted": 0, "angle_from_the_leaving_atom": 174}, {"atoms": "Sn6–O9", "group": "OH", "length_ang": 1.997, "bond_order": 0.65, "charge": -0.89, "hydrogen_bonds_accepted": 1, "angle_from_the_leaving_atom": 64}, {"atoms": "Sn6–Cl10", "group": "Cl", "length_ang": 2.441, "bond_order": 0.66, "charge": -0.51, "hydrogen_bonds_accepted": 0, "angle_from_the_leaving_atom": 85}, {"atoms": "Sn6–O12", "group": "OH₂", "length_ang": 2.193, "bond_order": 0.34, "charge": -0.73, "hydrogen_bonds_accepted": 0, "angle_from_the_leaving_atom": 93}]}, {"point": "the products' complex", "molecules": "SnH₁₀NO₅⁺ + SnH₄O₄Cl⁻", "free_energy_at_25_C_kJ_per_mol": {"ωB97M-V": -160.1, "PBE0-D3(BJ)": -144.3, "r²SCAN-D4": -171.9, "LC-ωPBE-D3(BJ)": -156.1, "ωB97M-V in C-PCM": -176.2}, "energy_without_thermal_terms_by_ωB97M-V_kJ_per_mol": -238.7, "centre": "Sn6", "centre's_charge": 1.86, "centre's_neighbours": [{"atoms": "Sn6–N5", "group": "NH₃(Sn), which leaves", "length_ang": 6.145, "bond_order": 0, "charge": -0.79, "hydrogen_bonds_accepted": 0}, {"atoms": "Sn6–O7", "group": "OH", "length_ang": 2.056, "bond_order": 0.52, "charge": -0.88, "hydrogen_bonds_accepted": 1}, {"atoms": "Sn6–O8", "group": "OH", "length_ang": 2.012, "bond_order": 0.62, "charge": -0.9, "hydrogen_bonds_accepted": 1}, {"atoms": "Sn6–O9", "group": "OH", "length_ang": 2.025, "bond_order": 0.58, "charge": -0.88, "hydrogen_bonds_accepted": 1}, {"atoms": "Sn6–Cl10", "group": "Cl", "length_ang": 2.484, "bond_order": 0.61, "charge": -0.54, "hydrogen_bonds_accepted": 0}, {"atoms": "Sn6–O13", "group": "OH", "length_ang": 2.003, "bond_order": 0.66, "charge": -0.93, "hydrogen_bonds_accepted": 0}], "imaginary_modes_counted_as_real_per_cm": ["46i"]}], "barrier": {"at_25_C_kJ_per_mol": {"ωB97M-V": 71.0, "PBE0-D3(BJ)": 64.5, "r²SCAN-D4": 74.0, "LC-ωPBE-D3(BJ)": 72.9, "ωB97M-V in C-PCM": 72.1}, "range_over_the_methods_kJ_per_mol": 9.5, "that_range_as_percent_of_ωB97M-V's_barrier": 13, "by_ωB97M-V_it_runs": "from intermediate 1 to saddle 2", "its_parts_by_ωB97M-V_kJ_per_mol": {"energy_in_a_vacuum": 46.7, "the_continuum": 15.9, "zero_point_energy": 4.0, "thermal_enthalpy": -3.8, "minus_T_times_entropy": 8.1}, "the_same_rise_by_the_structures'_B3LYP-D4_kJ_per_mol": 65.9}, "rates": [{"celsius": 25, "barrier_by_ωB97M-V_kJ_per_mol": 71.0, "log10_of_the_rate_per_second_with_1_mol_per_L_of_etchant_with_its_parts_together": {"ωB97M-V": 0.4, "PBE0-D3(BJ)": 1.5, "r²SCAN-D4": -0.2, "LC-ωPBE-D3(BJ)": 0.0, "ωB97M-V in C-PCM": 0.2}}, {"celsius": 80, "barrier_by_ωB97M-V_kJ_per_mol": 72.4, "log10_of_the_rate_per_second_with_1_mol_per_L_of_etchant_with_its_parts_together": {"ωB97M-V": 2.2, "PBE0-D3(BJ)": 3.1, "r²SCAN-D4": 1.7, "LC-ωPBE-D3(BJ)": 1.9, "ωB97M-V in C-PCM": 2.0}}], "net_reaction": {"about": "That bond's reaction with the neutral reagent, between separate molecules in the continuum with no explicit water, each at 1 mol/L but for water, which is pure. Against eight measured equilibria, ωB97M-V's net reactions are 28 kJ/mol (109%) too favourable for the four in which HF replaces a borate's OH, and 6 (47%) off on average for the rest.", "smiles": "Cl + [OH][Sn]([OH])([OH])[NH][Sn]([OH])([OH])[OH] >> [NH2][Sn]([OH])([OH])[OH] + [OH][Sn]([OH])([OH])[Cl]", "free_energy_at_25_C_kJ_per_mol": {"ωB97M-V": -72.8, "PBE0-D3(BJ)": -76.2, "r²SCAN-D4": -77.9, "LC-ωPBE-D3(BJ)": -67.2, "CCSD(T)": -67.9, "ωB97M-V in C-PCM": -68.9}, "energy_without_thermal_terms_by_ωB97M-V_kJ_per_mol": -65.6}, "starts_in_the_search": 11204, "series": ["M(OH)₃–NHM(OH)₃, in which what changes is the element M", "Sn(OH)₃–NHSn(OH)₃ with each etchant"], "structures_ang": {"the separate cluster": ["O -0.736 1.825 3.026", "Sn -0.102 0.301 1.920", "O 1.157 -0.426 3.277", "O -1.590 -0.978 1.607", "N 0.667 0.799 0.124", "Sn 0.310 -0.106 -1.629", "O 0.042 1.099 -3.189", "O -1.360 -1.119 -1.200", "O 1.758 -1.321 -2.240", "H -1.366 2.384 2.542", "H 1.671 -1.172 2.925", "H -1.646 -1.169 0.642", "H 1.508 1.380 0.156", "H -0.626 1.781 -3.000", "H -1.480 -1.911 -1.749", "H 1.793 -1.369 -3.211"], "the reactants' complex": ["O 0.282 1.477 -2.028", "Sn 1.725 1.100 -0.668", "O 3.665 1.297 -1.026", "O 1.941 -0.704 -1.953", "N 0.969 -0.300 0.752", "Sn -0.945 -1.337 0.432", "O -0.211 -1.964 -1.375", "O -2.824 -2.053 0.338", "O -0.251 -2.816 1.613", "Cl -1.663 2.794 1.521", "O 1.496 2.740 0.480", "O -1.697 0.507 -0.572", "O -1.521 -0.159 2.277", "H 0.093 2.430 -2.069", "H 4.017 2.075 -0.561", "H 1.107 -1.288 -1.828", "H 1.664 -1.048 0.866", "H -0.890 -2.018 -2.066", "H -3.401 -1.460 -0.168", "H -0.925 -3.502 1.741", "H 2.714 -1.259 -1.753", "H 0.927 0.176 1.661", "H 0.572 2.800 0.806", "H -1.813 1.281 0.044", "H -1.063 0.854 -1.272", "H -2.367 -0.454 2.656", "H -1.600 0.833 2.153"], "saddle 1": ["O 0.073 -0.733 -3.039", "Sn -0.851 -0.762 -1.246", "O -1.390 -2.708 -1.137", "O -2.750 -0.294 -2.405", "N 0.992 -0.980 -0.057", "Sn 1.645 0.459 1.385", "O 0.873 2.150 0.593", "O -0.321 0.065 2.359", "O 2.458 -0.346 3.019", "Cl 0.513 2.694 3.608", "O -1.951 -0.250 0.393", "O -0.590 1.423 -1.366", "O 3.445 0.890 0.577", "H 0.219 -1.637 -3.360", "H -1.223 -3.173 -1.973", "H -3.289 0.427 -2.034", "H 1.760 -1.106 -0.728", "H 0.512 2.678 1.337", "H -1.062 -0.012 1.662", "H 1.774 -0.612 3.655", "H -2.595 -0.061 -3.338", "H 0.900 -1.884 0.425", "H -2.608 -0.935 0.595", "H -0.050 1.818 -0.589", "H -0.146 1.704 -2.184", "H -0.476 0.869 2.911", "H 4.139 0.316 0.937"], "intermediate 1": ["O -2.083 -0.890 -2.118", "Sn -1.751 -0.319 -0.195", "O 1.639 -1.680 0.616", "O -3.652 -0.813 0.339", "N 0.143 0.537 -0.924", "Sn 2.118 0.352 -0.053", "O 3.805 0.064 1.035", "O 1.137 0.901 1.843", "O 2.794 -0.382 -1.826", "Cl 2.567 2.738 -0.474", "O -0.838 -2.044 0.495", "O -1.357 0.721 1.548", "O -2.634 1.740 -0.854", "H -2.973 -1.263 -2.211", "H -2.526 1.944 -1.799", "H -3.803 -0.657 1.284", "H 0.247 0.193 -1.886", "H 4.367 0.854 1.005", "H 0.620 -1.913 0.560", "H 3.750 -0.538 -1.783", "H 2.115 -2.356 0.106", "H -0.020 1.545 -1.025", "H -1.089 -2.818 -0.033", "H -1.860 0.378 2.304", "H 0.102 0.816 1.823", "H 1.461 0.382 2.599", "H -2.279 2.507 -0.373"], "saddle 2": ["O 2.009 -0.031 0.253", "Sn 0.885 -1.704 -0.005", "O 0.949 -2.262 1.956", "O 0.816 -0.929 -2.138", "N -1.131 -1.392 -0.041", "Sn -1.473 1.744 -0.354", "O -0.906 1.032 -2.157", "O -1.609 3.732 -0.364", "O -1.398 1.066 1.523", "Cl -3.827 1.227 -0.743", "O 1.964 -3.240 -0.683", "O 0.676 2.117 -0.128", "O 0.700 0.209 3.285", "H 2.314 0.020 1.176", "H 1.783 -2.703 2.183", "H 0.190 -0.136 -2.211", "H -1.598 -2.033 0.608", "H -1.677 0.741 -2.672", "H -2.520 4.027 -0.522", "H -1.540 0.105 1.417", "H 1.675 -0.642 -2.490", "H -1.530 -1.558 -0.968", "H 2.069 -3.206 -1.647", "H 1.240 1.268 0.015", "H 1.075 2.594 -0.875", "H 0.056 0.642 2.687", "H 0.809 -0.688 2.894"], "the products' complex": ["O -1.089 0.213 1.665", "Sn 1.077 -0.084 1.508", "O 0.792 -1.514 0.131", "O 1.127 -1.239 3.179", "N 3.261 -0.290 1.118", "Sn -1.961 -0.212 -2.120", "O -2.434 0.790 -0.389", "O -1.795 -1.835 -0.944", "O -0.315 0.954 -2.297", "Cl -1.324 -1.509 -4.141", "O 1.382 1.623 2.555", "O 1.090 1.373 -0.169", "O -3.683 0.394 -2.945", "H -1.332 0.846 2.361", "H -3.768 0.066 -3.856", "H 0.237 0.707 -3.057", "H 3.484 -1.206 0.714", "H -2.496 1.750 -0.517", "H -1.683 -2.642 -1.472", "H -0.146 -1.624 -0.142", "H 0.893 -2.156 2.966", "H 3.804 -0.195 1.982", "H 1.478 1.419 3.498", "H 0.533 1.182 -0.999", "H 3.598 0.423 0.464", "H 0.899 2.287 0.097", "H -1.627 0.479 0.812"]}, "run_times": ["search by a learned potential (OrbMol-v2) plus a model of solvation (27 atoms): 795 s on 32 vCPUs (AMD EPYC).", "convergence of saddles, with the descents to their ends, by B3LYP-D4 in C-PCM water, in PySCF, 2 runs (27 atoms): 1,163 to 1,237 s each on 16 vCPUs (AMD EPYC, Intel Xeon).", "relaxation of the lowest candidates by B3LYP-D4 in C-PCM water, in PySCF, 5 runs (27 atoms): 265 to 757 s each on 16 vCPUs (AMD EPYC, Intel Xeon).", "search by a learned potential (OrbMol-v2) plus a model of solvation, 6 runs (11 to 27 atoms): 124 to 919 s each on 16 vCPUs (AMD EPYC, Intel Xeon).", "vibrations by B3LYP-D4 in C-PCM water, in PySCF, 5 runs (27 atoms): 748 to 1,173 s each on 32 vCPUs (AMD EPYC, Intel Xeon).", "def2-TZVPD single points in PySCF, in four functionals in SMD water, and in ωB97M-V also in C-PCM and a vacuum, 7 runs (27 atoms): 667 to 901 s each on 8 vCPUs (AMD EPYC, Intel Xeon).", "relaxation of the lowest candidates by B3LYP-D4 in C-PCM water, in PySCF (16 atoms): 393 s on 8 vCPUs (AMD EPYC).", "vibrations by B3LYP-D4 in C-PCM water, in PySCF (16 atoms): 296 s on 16 vCPUs (AMD EPYC).", "relaxation of the lowest candidates by B3LYP-D4 in C-PCM water, in PySCF, 4 runs (2 to 11 atoms): 16 to 324 s each on 4 vCPUs (AMD EPYC, Intel Xeon).", "vibrations by B3LYP-D4 in C-PCM water, in PySCF, 4 runs (2 to 11 atoms): 7 to 170 s each on 4 vCPUs (AMD EPYC).", "search by a learned potential (OrbMol-v2) plus a model of solvation, 3 runs (2 to 10 atoms): 9 to 267 s each on 4 vCPUs (AMD EPYC).", "def2-TZVPD single points in PySCF, in four functionals in SMD water, and in ωB97M-V also in C-PCM and a vacuum, 5 runs (2 to 16 atoms): 9 to 459 s each on 4 vCPUs (AMD EPYC, Intel Xeon)."]}